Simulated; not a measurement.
{"formula": "V6O13", "space_group": "Fmmm", "property": "pair of antisites", "of": {"defect": "O and V on each other's sites", "charge": 0}, "method": {"name": "r²SCAN+U (U = 1 eV on V) supercell, relaxed in a fixed cell", "program": "dft", "known_error": "It wasn't checked against measurement; in our tests larger cells changed it by up to 0.52 eV, and may change it by more where the two atoms aren't neighbours or leave their sites."}, "notes": ["Those differ slightly, which adds to the error of any difference between the runs, and can by itself fail a check.", "An element's sites are numbered in the order in which the structure lists them.", "The remaining notes are on the crystal's structure and ground state.", "A real form can lie above another if it is made at high pressure or temperature. DFT can also misrank two forms, as r²SCAN puts rutile above anatase, and hcp Co above bcc.", "r²SCAN+U can choose the wrong magnetic order, or give one to a crystal that really has none.", "A U can give moments to a compound with one d electron that really has none, as it does the metal SrVO₃, and VO₂, whose ions really pair."], "caution": "The crystal's structure or ground state is in some doubt; see the notes after the results.", "values": {"energy_to_exchange_two_nearby_atoms_eV": null}, "structure": {"cell": {"a": 3.68, "b": 11.823, "c": 19.859}, "sites": [["V", "8h", 0, 0.1484, 0], ["V", "16m", 0, 0.1472, 0.1819], ["O", "4a", 0, 0, 0], ["O", "8h", 0, 0.3209, 0], ["O", "8i", 0, 0, 0.1972], ["O", "16m", 0, 0.1517, 0.0993], ["O", "16m", 0, 0.1769, 0.2983]], "relaxed_in": "r²SCAN+U (U = 1 eV on V)", "starting_structure": "a calculated one from the Materials Project"}, "ground_state": {"method": "r²SCAN+U", "program": "dft", "energy_above_hull_meV_per_atom": 14, "magnetic_order": "antiferromagnetic", "kind_of_order_is_decided_in_this_method": false}, "notes_on_the_results": {"notes": ["Its energy isn't settled. The relaxation of one of its forms didn't finish, and that may lie lower than the rest. With both atoms back on their own sites, the supercell doesn't return to the crystal's state, but stays 4.23 eV above it. A pair that lies 4.43 eV above the cheapest fails a check. The crystal itself has a lower form, into which the defect lets it relax. With both atoms back on their own sites, the supercell of 114 atoms relaxes to 4 meV per atom under the crystal, or 0.41 eV in all. There V has moved furthest, by 0.09 Å, and to within 0.1 Å the space group is Cm. In a metal, so small a gain may come from the sampling of k-points. In a supercell of 114 atoms that repeats every 8.1 Å, the calculation gave 5.38 eV for the exchange of O1–V1 (4.08 Å). Relaxed again without the swap, the supercell stays 4.23 eV above the undistorted crystal, so the swap is set against the undistorted one, with only 0.05 eV taken off for that. The cell's net moment changed by 0.18 μB. A lone swap's energy in this crystal may be very different, so nothing here counts as a value. A learned potential (PET-OMat) finds the crystal itself ready to distort, which may be its own error, so DFT started from the undistorted crystal. Other minima weren't looked for, and one may be lower. O4–V2 (1.64 Å), O5–V2 (1.91 Å), O2–V1 (1.88 Å), O1–V1 (1.75 Å), O3–V1 (4.29 Å), O3–V2 (1.77 Å), O5–V2 (2.12 Å), O2–V2 (4.07 Å), O5–V1 (4.42 Å), another O1–V1 (4.08 Å), O5–V2 (2.34 Å), O4–V2 (3.43 Å), O4–V2 (3.90 Å) and O3–V2 (3.49 Å) don't count, since on relaxing one of the two atoms goes back to its own site, or to another site of its element, or a like atom takes the site that it left. But the exchange of O4–V2 (1.64 Å) then leaves another defect, with an atom of V 1.9 Å from the nearest V site. That takes only about 3.4 eV, on the relaxation's k-points and with no further check, so the crystal may disorder more easily than its swap suggests.", "The remaining notes are on the crystal's structure and ground state.", "The crystal lies 14 meV per atom above another structure of this formula, a measured one (COD 1542187) in space group C2/m.", "The magnetic order is undecided, since the lowest states are too close to rank with confidence.", "The crystal comes out as a metal with its U, which suits insulators: a U favours moments, and an order of charges or orbitals that would open a gap can be missed."]}, "run_times": {"this_property": ["Choice of a supercell, 2 runs: 1 to 2 s each on 16 vCPUs (Intel Xeon).", "The learned potential PET-OMat, relaxations of a supercell with an antisite pair, 2 runs (114 atoms): 1.9 min (8 defect positions) and 1.9 min (14 defect positions) on 16 vCPUs (Intel Xeon).", "r²SCAN+U relaxation in a fixed cell, 13 runs (114 atoms, 16 k-points, spin-polarised): from 5.9 min (8 steps) to 58 min (48 steps) on 16 vCPUs (AMD EPYC), summing to 6.8 h.", "r²SCAN+U single point, 11 runs (spin-polarised): from 21 s (38 atoms, 48 k-points) to 14 min (114 atoms, 16 k-points) on 16 vCPUs (AMD EPYC), summing to 51 min.", "r²SCAN+U relaxation in a fixed cell, unconverged, 6 runs (114 atoms, 16 k-points, spin-polarised): from 39 min to 83 min (both of those: 61 steps) on 16 vCPUs (AMD EPYC), summing to 6.3 h.", "r²SCAN+U relaxation in a fixed cell, with its SCF unconverged, 3 runs (114 atoms, 16 k-points, spin-polarised): from 32 min to 95 min (6 steps) on 16 vCPUs (AMD EPYC), summing to 3.6 h.", "r²SCAN+U relaxation in a fixed cell, with its SCF unconverged, 2 runs (114 atoms, 16 k-points, spin-polarised): 42 min and 50 min (3 steps) on 32 vCPUs (AMD EPYC).", "r²SCAN+U relaxation in a fixed cell, unfinished, 3 runs (114 atoms, 16 k-points, spin-polarised): 5.0 h each on 32 vCPUs (AMD EPYC), summing to 15 h.", "r²SCAN+U relaxation in a fixed cell (114 atoms, 16 k-points, spin-polarised, 34 steps): 3.9 h on 16 vCPUs (AMD EPYC).", "r²SCAN+U single point, 2 runs (114 atoms, 16 k-points, spin-polarised): 13 to 22 min each on 16 vCPUs (AMD EPYC).", "r²SCAN+U single point (114 atoms, 147 k-points, spin-polarised): 83 min on 32 vCPUs (Intel Xeon).", "r²SCAN+U relaxation in a fixed cell, 10 runs (114 atoms, 16 k-points, spin-polarised): from 12 min (14 steps) to 37 min (43 steps) on 16 vCPUs (AMD EPYC), summing to 3.7 h.", "r²SCAN+U relaxation in a fixed cell (114 atoms, 16 k-points, spin-polarised, 64 steps): 38 min on 32 vCPUs (AMD EPYC).", "r²SCAN+U single point, 8 runs (114 atoms, spin-polarised): from 2.3 min (16 k-points) to 14 min (147 k-points) on 16 vCPUs (AMD EPYC), summing to 37 min.", "r²SCAN+U single point, 2 runs (114 atoms, 147 k-points, spin-polarised): 10 to 11 min each on 32 vCPUs (AMD EPYC).", "r²SCAN+U relaxation in a fixed cell, unconverged, 4 runs (114 atoms, 16 k-points, spin-polarised): from 38 min (60 steps) to 66 min (61 steps) on 16 vCPUs (AMD EPYC), summing to 3.4 h.", "r²SCAN+U relaxation in a fixed cell, unconverged (114 atoms, 16 k-points, spin-polarised, 60 steps): 24 min on 32 vCPUs (AMD EPYC).", "r²SCAN+U relaxation in a fixed cell, out of memory (114 atoms, 16 k-points, spin-polarised): 15 s on 32 vCPUs (AMD EPYC).", "Together these used 1094 vCPU-hours.", "Its runs, timed or not, include those on the perfect crystal."]}}